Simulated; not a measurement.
{"material": "Nb(110) on Al₂O₃(100) (β-gallia structure)", "family": "metal films on oxides and halides", "design": {"metal": "Nb(110)", "substrate": "theta-Al2O3(100)"}, "interface": "Nb(110) on Al₂O₃(100) (β-gallia structure)", "metal_structure": "bcc", "model": "A clean film on a clean face, at 0 K. It is strained to a common cell with at least six of its atoms to a layer, and never to a smaller one or a multiple of that, even where the two lattices match, so it usually meets the face at many different sites. The work of adhesion is the work to part them, or twice the metal's surface energy if that is less. The contact angle follows from it by the Young–Dupré equation.", "method": "r²SCAN+rVV10 with PAW at 450 eV, in the DFT code. The learned potential PET-MAD searched for the face's reconstruction and the film's placing, and DFT relaxed the lowest that it found, with the ceramic's lower half held and the film's outer layers rigid. There is no dipole correction. Each material's crystal and surface energy, and an insulator's band edges, were calculated once beforehand, and aren't among this design's timed runs.", "check_against_measurements": {"summary": "The work of adhesion was compared with published wetting, mostly read at second hand (Harding 1970, Ogino 1973, Li 1992, Gladkikh 2015, and others). Nearly all is of liquid drops, whose works were divided by 0.78, the median ratio of the liquids' measured tensions to the calculated surface energies. On 46 pairs, changes were 0.73 J/m² off, against 0.84 for predicting none, but changes of substrate alone were no better than predicting none, and Fe, Co and Ni on silica came out about 1 J/m² too low. So the least change is supported only for a change of metal. A single contact angle, fitted to all pairs, does better, at 0.60. Pairs that reacted in the laboratory were left out, though some are allowed here, such as Ti on MgO. The angle was not scored, and the height and the barrier are unchecked. Three pairs that were found later, on Y₂O₃ and BaTiO₃, were missed by 0.4 to 0.6 J/m², and leave those figures nearly as they are. Only 16 of the listed crystals were compared, so the rest are unchecked, as are films of Sb, Bi and compounds.", "properties": {"work of adhesion": {"bar": "missed, with an error in a change of 0.73 J/m² where at most 0.45 was allowed, and 73% of signs right where 80% were needed", "least_change_taken_as_resolved": "0.8 J/m²"}}, "failed": {"a work of adhesion's change between two substrates": "an error in a change of 0.68 J/m², against a bar of 0.45 and 0.60 for predicting no change"}}, "known_limit": "The work to part is the strained film's, while the metal's surface energy is the unstrained one. The contact angle, the cap on the work of adhesion and any interface energy therefore mix the two, and may be biased where the strain changes the film's area by over 5%, as it does in this cell. The size of that bias wasn't calculated.", "work_of_adhesion_J_per_m2": 0.84, "work_to_part_J_per_m2": 0.84, "work_to_part_before_sides_relax_J_per_m2": 1.13, "work_to_part_by_PET_MAD_J_per_m2": 0.57, "contact_angle_degrees": 131, "metal_surface_energy_J_per_m2": 2.48, "ceramic_surface_energy_mean_of_both_faces_J_per_m2": 1.01, "first_layer_above_highest_ceramic_atom_angstrom": 2.45, "first_layer_to_nearest_ceramic_atom": {"Nb–O": {"least_angstrom": 2.39, "mean_angstrom": 2.7}, "Nb–Al": {"least_angstrom": 2.91, "mean_angstrom": 3.16}}, "in_the_top_angstrom_of_a_cell_of_the_bare_face": "2 O and 2 Al", "area_angstrom2": 65.2, "film_principal_strains": [0.005, -0.0614], "angle_as_laid_between_film_shortest_in_plane_bond_and_face_shortest_repeat_degrees": 44.0, "k_mesh": [3, 3, 1], "electron_barrier_with_HSE06_edges_eV": 2.0, "ceramic_HSE06_gap_on_its_mesh_eV": 6.62, "barrier_range_over_the_middle_atoms_eV": 0.28, "barrier_definition": "The bulk's HSE06 conduction edge, lined up on the electrostatic potential at the slab's middle atoms, less the slab's r²SCAN+rVV10 Fermi level. The range is the span of those atoms' line-ups. That span is between single sites of a thin, relaxed slab, and isn't the mean's error. In 173 test designs the innermost atoms alone moved the mean by at most about 0.25 eV.", "bulk_HSE06_and_r2SCAN_edges_seconds_on_16_CPUs": 48, "crystals": ["Al₂O₃ is indexed in C2/m, with a = 11.780 Å, b = 2.905 Å, c = 5.611 Å, β = 104.1°, as DFT relaxed it. It started from the Crystallography Open Database's entry 1200005, which PET-MAD relaxed first."], "structure_relaxed_by_PET_MAD": {"cell_angstrom": [[5.81, 5.611, 0.0], [-5.81, 5.611, 0.0], [0.0, 0.0, 30.277]], "elements": ["O", "O", "O", "O", "O", "O", "O", "O", "Al", "Al", "Al", "Al", "Al", "Al", "Al", "Al", "O", "O", "O", "O", "O", "O", "O", "O", "Al", "Al", "Al", "Al", "Al", "Al", "Al", "Al", "O", "O", "O", "O", "O", "O", "O", "O", "O", "O", "O", "O", "O", "O", "O", "O", "Al", "Al", "Al", "Al", "Al", "Al", "Al", "Al", "O", "O", "O", "O", "O", "O", "O", "O", "Al", "Al", "Al", "Al", "Al", "Al", "Al", "Al", "O", "O", "O", "O", "O", "O", "O", "O", "Nb", "Nb", "Nb", "Nb", "Nb", "Nb", "Nb", "Nb", "Nb", "Nb", "Nb", "Nb", "Nb", "Nb", "Nb", "Nb", "Nb", "Nb", "Nb", "Nb", "Nb", "Nb", "Nb", "Nb", "Nb", "Nb", "Nb", "Nb", "Nb", "Nb", "Nb", "Nb", "Nb", "Nb", "Nb", "Nb"], "positions_angstrom": [[-2.905, 8.298, 5.5], [0.0, 2.686, 5.5], [-0.0, 8.298, 5.5], [2.905, 8.298, 5.5], [-2.905, 5.85, 5.529], [0.0, 0.238, 5.529], [-0.0, 5.85, 5.529], [2.905, 5.85, 5.529], [-1.452, 7.078, 5.748], [1.452, 1.467, 5.748], [1.452, 7.078, 5.748], [-1.452, 1.467, 5.748], [2.905, 4.261, 6.349], [-0.0, 4.261, 6.349], [-0.0, 9.872, 6.349], [-2.905, 4.261, 6.349], [4.357, 4.24, 7.364], [1.452, 4.24, 7.364], [-4.357, 4.24, 7.364], [-1.453, 4.24, 7.364], [-1.453, 7.108, 7.562], [1.452, 1.496, 7.562], [1.452, 7.108, 7.562], [-1.453, 1.496, 7.562], [-2.905, 7.07, 8.522], [-0.0, 1.459, 8.522], [-0.0, 7.07, 8.522], [2.905, 7.07, 8.522], [4.357, 4.338, 9.262], [1.452, 4.338, 9.262], [-4.357, 4.338, 9.262], [-1.452, 4.338, 9.262], [2.905, 5.516, 9.298], [0.0, 5.516, 9.298], [0.0, 11.127, 9.298], [-2.905, 5.516, 9.298], [2.905, 2.982, 9.436], [-0.0, 2.982, 9.436], [-0.0, 8.594, 9.436], [-2.905, 2.982, 9.436], [-1.447, 9.778, 11.218], [1.451, 4.162, 11.216], [1.456, 9.775, 11.222], [-1.455, 4.159, 11.221], [-1.45, 7.252, 11.346], [1.446, 1.637, 11.344], [1.459, 7.258, 11.349], [-1.453, 1.643, 11.353], [2.903, 2.814, 11.336], [-0.003, 2.817, 11.349], [0.004, 8.429, 11.347], [-2.902, 2.82, 11.357], [-1.449, 5.691, 12.129], [-4.357, 5.692, 12.135], [1.456, 5.695, 12.126], [4.361, 5.694, 12.134], [-2.903, 5.651, 13.132], [0.001, 0.052, 13.145], [0.004, 5.66, 13.121], [2.906, 5.673, 13.13], [2.902, 2.92, 13.217], [-0.004, 2.911, 13.264], [0.009, 8.534, 13.252], [-2.901, 2.914, 13.297], [-1.463, 8.479, 14.195], [1.468, 2.91, 14.211], [1.442, 8.488, 14.258], [-1.439, 2.898, 14.268], [-2.904, 5.662, 15.003], [0.0, 0.07, 15.016], [0.004, 5.689, 15.007], [2.912, 5.712, 15.001], [-1.387, 6.955, 15.088], [-4.246, 6.986, 15.096], [1.466, 6.928, 15.113], [4.41, 6.94, 15.127], [4.254, 4.387, 15.109], [1.403, 4.426, 15.134], [-4.408, 4.428, 15.146], [-1.459, 4.449, 15.149], [6.233, 9.137, 17.576], [4.807, 6.665, 17.544], [9.502, 9.743, 17.422], [4.177, 10.936, 17.639], [2.895, 8.468, 17.785], [7.432, 11.608, 17.638], [7.945, 7.21, 17.419], [1.012, 10.29, 17.535], [5.384, 13.412, 17.554], [7.758, 9.393, 19.951], [6.474, 6.918, 19.962], [5.155, 4.421, 19.961], [5.816, 11.282, 19.984], [4.54, 8.775, 20.002], [3.236, 6.267, 19.994], [3.878, 13.167, 19.945], [2.583, 10.682, 19.996], [1.28, 8.176, 20.0], [6.14, 9.102, 22.447], [4.849, 6.609, 22.447], [9.367, 9.726, 22.447], [4.203, 10.973, 22.447], [2.912, 8.479, 22.447], [7.431, 11.596, 22.447], [8.076, 7.232, 22.447], [0.976, 10.35, 22.447], [5.494, 13.467, 22.447], [7.754, 9.414, 24.777], [6.463, 6.92, 24.777], [5.172, 4.426, 24.777], [5.817, 11.285, 24.777], [4.526, 8.791, 24.777], [3.235, 6.297, 24.777], [3.881, 13.155, 24.777], [2.59, 10.661, 24.777], [1.298, 8.167, 24.777]]}, "structure_relaxed_by_DFT": {"cell_angstrom": [[5.81, 5.611, 0.0], [-5.81, 5.611, 0.0], [0.0, 0.0, 30.277]], "elements": ["O", "O", "O", "O", "O", "O", "O", "O", "Al", "Al", "Al", "Al", "Al", "Al", "Al", "Al", "O", "O", "O", "O", "O", "O", "O", "O", "Al", "Al", "Al", "Al", "Al", "Al", "Al", "Al", "O", "O", "O", "O", "O", "O", "O", "O", "O", "O", "O", "O", "O", "O", "O", "O", "Al", "Al", "Al", "Al", "Al", "Al", "Al", "Al", "O", "O", "O", "O", "O", "O", "O", "O", "Al", "Al", "Al", "Al", "Al", "Al", "Al", "Al", "O", "O", "O", "O", "O", "O", "O", "O", "Nb", "Nb", "Nb", "Nb", "Nb", "Nb", "Nb", "Nb", "Nb", "Nb", "Nb", "Nb", "Nb", "Nb", "Nb", "Nb", "Nb", "Nb", "Nb", "Nb", "Nb", "Nb", "Nb", "Nb", "Nb", "Nb", "Nb", "Nb", "Nb", "Nb", "Nb", "Nb", "Nb", "Nb", "Nb", "Nb"], "positions_angstrom": [[-2.905, 8.298, 5.5], [0.0, 2.686, 5.5], [0.0, 8.298, 5.5], [2.905, 8.298, 5.5], [-2.905, 5.85, 5.529], [0.0, 0.238, 5.529], [0.0, 5.85, 5.529], [2.905, 5.85, 5.529], [-1.452, 7.078, 5.748], [1.452, 1.467, 5.748], [1.452, 7.078, 5.748], [-1.452, 1.467, 5.748], [2.905, 4.261, 6.349], [-0.0, 4.261, 6.349], [-0.0, 9.872, 6.349], [-2.905, 4.261, 6.349], [4.357, 4.24, 7.364], [1.452, 4.24, 7.364], [-4.357, 4.24, 7.364], [-1.453, 4.24, 7.364], [-1.453, 7.108, 7.562], [1.452, 1.496, 7.562], [1.452, 7.108, 7.562], [-1.453, 1.496, 7.562], [-2.905, 7.07, 8.522], [-0.0, 1.459, 8.522], [-0.0, 7.07, 8.522], [2.905, 7.07, 8.522], [4.357, 4.338, 9.262], [1.452, 4.338, 9.262], [-4.357, 4.338, 9.262], [-1.452, 4.338, 9.262], [2.905, 5.516, 9.298], [0.0, 5.516, 9.298], [0.0, 11.127, 9.298], [-2.905, 5.516, 9.298], [2.905, 2.982, 9.436], [0.0, 2.982, 9.436], [0.0, 8.594, 9.436], [-2.905, 2.982, 9.436], [-1.446, 9.78, 11.196], [1.452, 4.163, 11.193], [1.451, 9.777, 11.201], [-1.456, 4.161, 11.199], [-1.452, 7.248, 11.313], [1.445, 1.63, 11.313], [1.457, 7.252, 11.318], [-1.452, 1.635, 11.322], [2.902, 2.809, 11.35], [-0.002, 2.812, 11.363], [0.002, 8.425, 11.361], [-2.903, 2.815, 11.373], [-1.455, 5.695, 12.12], [-4.365, 5.694, 12.131], [1.456, 5.695, 12.117], [4.364, 5.695, 12.131], [-2.909, 5.655, 13.104], [-0.001, 0.055, 13.136], [0.002, 5.657, 13.089], [2.908, 5.668, 13.105], [2.9, 2.921, 13.199], [-0.003, 2.909, 13.236], [0.004, 8.538, 13.231], [-2.904, 2.914, 13.259], [-1.466, 8.486, 14.189], [1.464, 2.913, 14.2], [1.442, 8.497, 14.236], [-1.442, 2.901, 14.241], [-2.904, 5.683, 14.96], [0.006, 0.087, 15.002], [-0.001, 5.695, 14.953], [2.909, 5.707, 14.958], [-1.411, 6.94, 15.03], [-4.272, 6.987, 15.08], [1.465, 6.925, 15.067], [4.387, 6.942, 15.086], [4.265, 4.39, 15.112], [1.404, 4.437, 15.098], [-4.388, 4.438, 15.116], [-1.464, 4.455, 15.112], [6.22, 9.155, 17.613], [4.804, 6.685, 17.546], [9.472, 9.736, 17.413], [4.211, 10.926, 17.576], [2.908, 8.472, 17.758], [7.414, 11.622, 17.58], [7.972, 7.219, 17.438], [1.018, 10.262, 17.52], [5.41, 13.41, 17.637], [7.757, 9.384, 19.951], [6.46, 6.907, 19.946], [5.166, 4.425, 19.944], [5.813, 11.278, 19.967], [4.532, 8.775, 19.994], [3.234, 6.249, 19.96], [3.866, 13.173, 19.956], [2.582, 10.696, 19.96], [1.284, 8.173, 19.994], [6.134, 9.095, 22.399], [4.843, 6.601, 22.399], [9.362, 9.719, 22.399], [4.198, 10.966, 22.399], [2.907, 8.472, 22.399], [7.425, 11.589, 22.399], [8.071, 7.225, 22.399], [0.97, 10.342, 22.399], [5.489, 13.46, 22.399], [7.748, 9.407, 24.729], [6.457, 6.913, 24.729], [5.166, 4.419, 24.729], [5.812, 11.278, 24.729], [4.52, 8.784, 24.729], [3.229, 6.29, 24.729], [3.875, 13.148, 24.729], [2.584, 10.654, 24.729], [1.293, 8.16, 24.729]]}, "run_times": ["search of a film's placings with PET-MAD (116 atoms): 68 s on 16 vCPUs (AMD EPYC).", "r²SCAN+rVV10 relaxation of a slab, 5 runs (36 to 116 atoms): 25 to 272 s each on 16 vCPUs (AMD EPYC).", "r²SCAN+rVV10 levels of a slab (116 atoms): 46 s on 16 vCPUs (AMD EPYC)."]}